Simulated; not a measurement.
{"formula": "AlSe2", "space_group": "C2/m", "property": "spin–orbit splittings at the band edges", "method": {"name": "r²SCAN with spin–orbit coupling", "program": "dft", "known_error": "In our tests on 11 semiconductors with no atom heavier than tellurium, r²SCAN's split-off energies were typically 5% under the measured ones (in Carrier and Wei, arXiv:cond-mat/0403409), while its gaps are usually too narrow, and its spin splittings have had only one test against measurement (Sakano et al., arXiv:1205.3005)."}, "notes": ["The bands, and so the gap, were made self-consistent with spin–orbit coupling, with no atom moved.", "The crystal has an inversion, which with time reversal keeps every level twofold, so no band's spins are split.", "Coordinates of k are in the reciprocal axes of the conventional cell.", "The remaining notes are on the crystal's structure and ground state.", "The gap in r²SCAN+rVV10 is typically 20 to 30% too narrow, by our tests."], "values": {"r²SCAN_gap_without_the_coupling_eV": 1.22, "r²SCAN_gap_with_the_coupling_eV": 1.21, "valence_top_at": "Γ", "conduction_bottom_at": "near k = (0.33, 0, 0.19)", "valence_spin_splitting_meV": 0, "valence_spin_splitting_coefficient_α_eV_Å": 0, "conduction_spin_splitting_meV": 0, "conduction_spin_splitting_coefficient_α_eV_Å": 0}, "structure": {"cell": {"a": 14.342, "b": 3.58, "c": 5.741, "beta": 100.56}, "sites": [["Al", "4i", 0.1574, 0, 0.5071], ["Se", "4i", 0.3094, 0, 0.7738], ["Se", "4i", 0.4395, 0, 0.321]], "relaxed_in": "r²SCAN+rVV10", "starting_structure": "a calculated one from the Alexandria database"}, "ground_state": {"method": "r²SCAN+rVV10", "program": "dft", "energy_above_hull_meV_per_atom": 105, "magnetic_order": "none"}, "notes_on_the_results": {"notes": ["Without the coupling, neither edge is a threefold level that lies clear of the other bands, so no split-off energy is given."]}, "run_times": {"this_property": ["r²SCAN single point, 2 runs (6 atoms): 5 s (80 k-points) and 13 s (288 k-points) on 4 vCPUs (AMD EPYC).", "r²SCAN single point with band energies, 3 runs (6 atoms, 80 k-points): from 6 s (bands at 20 k-points) to 13 s (bands at 147 k-points) on 4 vCPUs (AMD EPYC), summing to 26 s.", "r²SCAN+SOC single point with band energies (6 atoms, 80 k-points, with a search for the band edges over many further k-points): 9 s on 16 vCPUs (AMD EPYC).", "Together these used 5.3 vCPU-minutes."]}}